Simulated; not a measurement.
{"formula": "YPdAs", "space_group": "P-62m", "property": "electric field gradients and quadrupole couplings", "method": {"name": "r²SCAN", "program": "dft", "known_error": "In our tests on 74 crystals, 83 quadrupole couplings of various elements lay typically 10% from the measured ones, and within 25% four times in five, though small ones can be far off."}, "notes": ["The gradients are for atoms at rest. Vzz is the tensor's principal value of largest size. A coupling is the size of eQVzz/h, for the isotope's tabulated quadrupole moment Q (Stone, IAEA, INDC(NDS)-0833, 2021). A site's number counts its element's sites in the structure's order."], "caution": "Some of these results are doubtful; see the notes after them.", "structure": {"cell": {"a": 7.081, "c": 4.008}, "sites": [["Y", "3f", 0.4018, 0, 0], ["Pd", "3g", 0.7345, 0, 0.5], ["As", "1a", 0, 0, 0], ["As", "2d", "1/3", "2/3", 0.5]], "relaxed_in": "r²SCAN", "starting_structure": "a calculated one from the Alexandria database"}, "values": {"sites": {"Y": {"Vzz_1e21_V_per_m2": 1.86, "asymmetry": 0.39}, "Pd": {"Vzz_1e21_V_per_m2": null}, "As1": {"Vzz_1e21_V_per_m2": 10.1, "asymmetry": 0.0, "Vzz_axis": "along c", "isotope": "75As", "quadrupole_coupling_size_MHz": 75.9, "highest_NQR_line_MHz": 38.0}, "As2": {"Vzz_1e21_V_per_m2": -9.05, "asymmetry": 0.0, "Vzz_axis": "along c", "isotope": "75As", "quadrupole_coupling_size_MHz": 68.1, "highest_NQR_line_MHz": 34.0}}}, "ground_state": {"method": "r²SCAN", "program": "dft", "energy_above_hull_meV_per_atom": 13, "magnetic_order": "none"}, "notes_on_the_results": {"notes": ["In 10²¹ V/m², Vzz comes out as −3.0 (asymmetry 0.61) at Pd. That isn't given as a value, since it's what is left of large parts that cancel, on which our codes have disagreed.", "By Löwdin's projections, As1's p orbital along the axis of Vzz holds 1.25 electrons, and the two across it 1.32 each on average; As2's p orbital along the axis of Vzz holds 1.36 electrons, and the two across it 1.29 each on average. These counts move charge from anions to cations, so they compare only between sites with like neighbours, and to about 0.03 electron. In our tests an imbalance of under 0.2 electron followed the gradient poorly.", "At Y, a coarser mesh of k-points may change the gradient by up to a quarter, or by 0.04 × 10²¹ V/m² where it is small.", "The remaining notes are on the crystal's structure and ground state.", "Another structure of this formula, one built by analogy with a form of TbPdAs, in space group Pnma, lies 13 meV per atom below the crystal."]}, "run_times": {"this_property": ["r²SCAN single point with electric field gradients (9 atoms, 2,880 k-points): 20 s on 16 vCPUs (AMD EPYC).", "r²SCAN single point with electric field gradients (9 atoms, 1,296 k-points): 33 s on 4 vCPUs (AMD EPYC).", "r²SCAN single point (9 atoms, 588 k-points): 33 s on 4 vCPUs (AMD EPYC).", "Together these used 9.7 vCPU-minutes."]}}